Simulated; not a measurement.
{"formula": "Mg7Ti", "space_group": "Fm-3m", "property": "magnetic moments under pressure", "method": {"name": "r²SCAN, from cells of slightly less and more volume with the shape and atoms relaxed, at 0 K", "program": "dft", "known_error": "In our tests of r²SCAN on three strongly magnetic metals, the net moment's fall with pressure was within 12% of the measured one in two of them, but three times too small in YFe₂, and in 29 crystals whose d ln m/d ln V was 1 or more, another meta-GGA found no magnetic order in half, and typically differed by a factor of two in the rest."}, "notes": ["The remaining notes are on the crystal's structure and ground state.", "r²SCAN can give a metal moments that are too large, or that the real one lacks, and can choose the wrong order."], "caution": "The crystal's structure or ground state is in some doubt; see the notes after the results.", "values": {"log_moment_slope_with_log_volume": 0.38, "hydrostatic_bulk_modulus_GPa": 44.2}, "structure": {"cell": {"a": 8.869}, "sites": [["Mg", "4a", 0, 0, 0], ["Mg", "24d", 0, 0.25, 0.25], ["Ti", "4b", 0.5, 0.5, 0.5]], "relaxed_in": "r²SCAN", "starting_structure": "a calculated one from the Alexandria database"}, "ground_state": {"method": "r²SCAN", "program": "dft", "energy_above_hull_meV_per_atom": 76, "magnetic_order": "antiferromagnetic"}, "notes_on_the_results": {"notes": ["With 2% less and more volume (steps of 0.02 in ln V), and the shape and atoms relaxed, in the same magnetic order, the pressure changes by +0.92 and −0.85 GPa, which is a bulk modulus of 44.2 GPa.", "The integral of the spin density's size, which is 0.37 μB per atom, changes by −0.77% when squeezed and by +0.74% when stretched, so d ln m/d ln V is 0.38.", "The remaining notes are on the crystal's structure and ground state.", "Learned potentials relaxed some other structures of this formula and put them higher, and DFT didn't calculate them, so one may still be lower.", "In its magnetic order, a distortion strains the crystal by up to 2.1%, which is averaged out in the structure that is given."]}, "run_times": {"this_property": ["r²SCAN relaxation in a fixed cell, 7 runs (16 atoms, 256 k-points, spin-polarised, 1 step): 7 to 22 s each on 16 vCPUs, summing to 87 s."]}}